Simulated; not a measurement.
{"formula": "WPt8", "space_group": "I4/mmm", "property": "optical response and colour of a metal", "method": {"name": "r²SCAN", "program": "dft", "known_error": "In our tests on 21 metals, its reflectance near 633 nm missed the measured one by 4 percentage points in the median, but by 19 to 28 in copper, TiN and AuAl₂, and in an earlier test by 38 in VN."}, "notes": ["The spectrum is that of independent particles, without local fields or spin–orbit coupling. The free electrons' damping isn't calculated, but taken as 0.1 eV. The transitions between bands are smeared by 0.1 eV, and their lifetimes, which would smooth peaks and dips, are left out.", "A reflectance is a flat surface's at normal incidence, and the colour is that of its mirror reflection in daylight. They and ε are means over polarisations. The film is free-standing and has that mean ε, and the sunlight is AM1.5G. The sphere is far smaller than the wavelength, and a value for a range is a mean over photon energy.", "The lowest plasmon is taken as the first energy at which ε₁ rises through zero with an ε₂ under 2, or under 5 if that zero is sharp."], "structure": {"cell": {"a": 8.383, "c": 3.912}, "sites": [["W", "2a", 0, 0, 0], ["Pt", "8h", 0.3392, 0.3392, 0], ["Pt", "8i", 0.3284, 0, 0]], "relaxed_in": "r²SCAN", "starting_structure": "a calculated one, made by putting other elements into a structure from the Materials Project or the Crystallography Open Database and relaxing it with the learned potential PET-OMat"}, "values": {"unscreened_plasma_energy_of_free_electrons_eV": 5.32, "least_unscreened_plasma_energy_over_polarisations_eV": 5.21, "polarisation_of_plasmon_and_onset": "none, as they are those of the mean ε", "lowest_plasmon_eV": null, "interband_onset_eV": null, "reflectance_percent": {"450 nm": 71, "550 nm": 69, "633 nm": 69, "650 nm": 70}, "permittivity_at_633_nm": {"ε1": -12, "ε2": 39}, "interband_ε2": {"0.5 eV": 88, "0.75 eV": 69, "1 eV": 61, "1.25 eV": 56, "1.5 eV": 57, "2 eV": 38, "3 eV": 17, "5 eV": 6.6}, "plasmonic_quality_−ε1/ε2_at_633_nm": 0.31, "colour_CIELAB": {"L*": 87, "a*": 0, "b*": -1, "C*": 1}, "sunlight_absorbed_by_an_opaque_piece_percent": 29, "daylight_through_a_10_nm_film_percent": 10, "width_of_hyperbolic_range_eV": 0.0, "absorption_of_a_small_sphere_in_water_um2_per_um3": {"400 to 700 nm": 8.3, "700 to 1350 nm": 2.6}, "mean_interband_ε2_from_800_to_2500_nm": 63}, "ground_state": {"method": "r²SCAN", "program": "dft", "energy_above_hull_meV_per_atom": 0, "magnetic_order": "none"}, "notes_on_the_results": {"notes": ["The free electrons' plasma energy is 5.32 eV (5.2 across c and 5.6 along c). The mean ε₁ first rises through zero at 7.13 eV, but with an ε₂ of 4.1 that is too damped to count as a plasmon. With such a loss a zero counts only if its width is under a fifth of its energy, and this one's width is 5.69 eV. The mean ε has no plasmon up to 24 eV.", "The mean ε₂ of the transitions between bands is already over 1 at 0.3 eV, the lowest energy that is looked at, so no onset is given.", "The absorption of a small sphere of it in water has no strong, clear peak between 0.5 and 5 eV, but rises to 79 μm² per μm³ by 5 eV. The sphere's plasmon needs ε₁ near −3.5 and a small ε₂.", "From 1.16 eV to 1.40 eV, ε₁ is negative for one polarisation and positive for another. But to count as hyperbolic it has to be larger in size than ε₂ in both, and no such range is 0.05 eV wide. Within that stretch it comes nearest at 1.25 eV, where ε is 3.1 + 57i across c and −6.6 + 60i along c."]}, "run_times": {"this_property": ["r²SCAN single point with independent-particle optics (9 atoms, 648 k-points, 88 empty bands): 29 min on 4 vCPUs (AMD EPYC)."]}}